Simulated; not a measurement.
{"formula": "LaIrAl2", "space_group": "R-3m", "property": "orbital make-up of the electronic states", "method": {"name": "r²SCAN, with Löwdin's projections of the states", "program": "our DFT code", "known_error": "In our tests on 61 crystals, our DFT code and VASP agreed within 0.05 eV on a centre and 1 point on a share nine times in ten, but another choice of orbitals often changes a share by 10 to 60% of itself, and typically moves a centre by 0.1 eV, or by 0.3 for an early metal's d and 0.7 for a metal's p."}, "notes": ["Our DFT code projects the states on free atoms' orbitals, made orthogonal by Löwdin's method, and our own script averages over energy, so counts and shares are approximate.", "A shell's centre is the mean energy of the middle 80% of its filled states, over all its element's atoms, and its marks are the means around their 10% and 90% points. Its count includes its share of the bonds, so a formally empty shell has one too.", "Energies are from the Fermi level, and states are counted down to −12 eV, or −17 for La 5d and Al 3p. A shell may have gaps between its marks, so its centre is a mean and needn't be a level. Weight in a distant band can pull a mark far out, and the centre too.", "Densities of states are of both spins, and are converged to about 5%, except beside narrow peaks and in dips. Those at the Fermi level are averaged over about 0.1 eV, so beside a steep edge they take in its tail.", "The rest of the states lies in shells that aren't named, such as most elements' outer s, or in no orbital, as between the atoms. Most metals' empty p shells aren't projected on, so their neighbours' counts and shares take in part of that weight.", "The d shell of La is wide enough to take in part of the neighbours' states, so its weight in the filled states and at the Fermi level can be too high.", "The f shell of La is empty in the free atom, so its count is mixed in from other states, and its weight in the filled states and at the Fermi level depends much on the projection.", "These states are calculated without spin–orbit coupling, which would split Ir 5d."], "values": {"filled_shells": {"La 5d": {"electrons_per_atom": 2.1, "centre_eV": -1.71, "lower_mark_eV": -5.4, "upper_mark_eV": -0.2}, "La 4f": {"electrons_per_atom": 0.1, "centre_eV": -1.55, "lower_mark_eV": -4.4, "upper_mark_eV": -0.1}, "Ir 5d": {"electrons_per_atom": 8.2, "centre_eV": -2.82, "lower_mark_eV": -4.8, "upper_mark_eV": -1.5}, "Al 3p": {"electrons_per_atom": 2.1, "centre_eV": -2.92, "lower_mark_eV": -6.7, "upper_mark_eV": -0.4}}, "states_at_the_fermi_level_per_eV_per_atom": 0.67, "mean_states_per_eV_per_atom_in_ranges_from_the_fermi_level": {"−1.5 to 0 eV": 0.62, "−0.3 to 0 eV": 0.78, "0 to 0.3 eV": 0.74, "0 to 1.5 eV": 0.58}, "shares_at_the_fermi_level_percent": {"La 5d": 40, "Al 3p": 30, "Ir 5d": 19, "La 4f": 4, "the rest": 7}, "states_at_the_fermi_level_per_eV_per_atom_of_its_element": {"La 5d": 1.08, "La 4f": 0.1, "Ir 5d": 0.51, "Al 3p": 0.41}}, "structure": {"cell": {"a": 4.244, "c": 16.545}, "sites": [["La", "3a", 0, 0, 0], ["Ir", "3b", 0, 0, 0.5], ["Al", "6c", 0, 0, 0.2024]], "relaxed_in": "r²SCAN", "starting_structure": "a calculated one from the Alexandria database"}, "ground_state": {"method": "r²SCAN", "program": "our DFT code", "energy_above_hull_meV_per_atom": 78, "magnetic_order": "none"}, "notes_on_the_results": {"notes": ["Within 1.5 eV of the Fermi level the density of states, per eV and atom and averaged over about 0.1 eV, is highest (0.90) at −0.30 eV. It stays above half of that from −1.63 to +0.47 eV, which reaches beyond those 1.5 eV. Within 1.5 eV of the Fermi level it is lowest (0.34) at +0.60 eV.", "The remaining notes are on the crystal's structure and ground state.", "The crystal lies 78 meV per atom above another structure of this formula, one built by analogy with a form of LaIrIn₂, in space group Cmcm."]}, "run_times": {"this_property": ["Our DFT code, r²SCAN single point with density of states (4 atoms, 10×10×10 k-mesh, 18×18×18 k-mesh for the density of states): 13 s on 16 vCPUs (Intel Xeon)."]}}